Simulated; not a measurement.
{"reaction": "[V(OH)4]2 → 2 V(OH)4", "what": "Splitting the dimer of tetrahydroxovanadium, in the gas", "ligands": {"OH": "hydroxo"}, "about": "Each species is calculated as one uncharged molecule in vacuum, in its lowest form found, whatever its form in a real solid, liquid or vapour. Molecules are chosen to fill series, and some have never been made.", "series": ["Splitting the dimer of M(OH)4, in the gas", "Splitting the dimer of VZ4, in the gas"], "method": {"program": "The DFT code, in Gaussian basis sets, with all electrons and scalar relativity (X2C).", "structures": "Shapes, conformers and spins were searched with the learned potential OrbMol-v2. The lowest few of each spin were then relaxed in PBE0-D3(BJ), which also gave the harmonic vibrations. That used x2c-TZVPPall on C and H, and the energies' basis on other atoms.", "energies": "Single points on those structures, each with a search for lower electronic states, in x2c-TZVPPall (quadruple zeta from K on) with added diffuse functions, and with no counterpoise correction. Open shells are unrestricted, and so is a singlet where that lowers it. Each species has the spin that is lowest in ωB97M-V, which is the main method. ωB97M(2) is a double hybrid. Its second-order term can fail badly for a partly filled d shell, above all in the first row.", "CCSD(T)": "On restricted Hartree–Fock orbitals, in x2c-TZVPPall, plus MP2's change on going to x2c-QZVPPall with added diffuse functions. Hf to Hg instead have cc-pwCVTZ-PP and cc-pwCVQZ-PP, with core potentials. The valence is correlated, with any shells just under it, and the rest is frozen. It isn't extrapolated to a complete basis.", "thermal_terms": "An ideal gas at 1 bar, of rigid rotors with PBE0-D3(BJ)'s unscaled harmonic vibrations. The entropy of modes under about 100 cm⁻¹ is damped by Grimme's formula. Only one conformer counts, so entropies and free energies of floppy molecules are rough. All the methods share these terms, and the spin–orbit shift.", "charges_and_bond_orders": "Intrinsic charges and spin populations come from the DFT code's own form of intrinsic atomic orbitals, and bond orders are Wiberg–Mayer indices in similar orbitals.", "spin_orbit_coupling": "Only degenerate radicals' first-order lowering is counted, from their PBE0 orbitals, or for a free atom from the DFT code's built-in PBE atom."}, "check_against_measurements": "This reaction counts as unchecked, as the check had too few cases like it. On 20 measured enthalpies of splitting dimers (halides of Li, Na, K, Al, Ga, In, Sn and Fe, and Al2Me6), ωB97M-V is off by a mean of 5 kJ/mol (3.1%), and passes the marks that were set beforehand.", "check_of_the_search": "Of 139 random reactions that were searched again, with 2.5 times the effort and other random starts, 0 of 263 species and 2 of 32 saddles came out over 4 kJ/mol lower. The largest fall in a barrier was 41 kJ/mol (13%). The reaction enthalpies moved by a mean of 0.1 kJ/mol (0.04%). That leaves out 1 whose repeat hadn't ended.", "doubts": ["Some of these results are doubtful; see the notes after them."], "products_less_reactants": {"enthalpy_at_298_K_kJ_per_mol": {"ωB97M-V": 91.3, "PBE0-D3(BJ)": 85.8, "r²SCAN-D4": 96.4, "ωB97M(2)": 100.6, "CCSD(T)": 110.8}, "agreement": "The 5 values agree on its sign. They span 25 kJ/mol, or 27% of ωB97M-V's.", "its_parts_kJ_per_mol": {"ωB97M-V electronic energy": 101.8, "spin–orbit shift": 0.0, "PBE0-D3(BJ) zero-point energy": -12.7, "heating to 298 K": 2.2}, "PBE0-D3(BJ)_entropy_at_298_K_J_per_mol_K": 204, "ωB97M-V_Gibbs_energy_at_1_bar_kJ_per_mol": {"298 K": 30, "500 K": -13, "700 K": -57}, "D3(BJ)_dispersion's_part_of_PBE0's_value_kJ_per_mol": 16.1}, "ceilings_on_the_rate": {"method": "A rough ceiling, as no path was searched: the equilibrium constant, times the rate at which the two products would rejoin if every collision of hard spheres 5 Å across did so, and at most kT/h. A barrier to rejoining, a change of spin or the need to line up makes the real rate lower, perhaps by powers of ten. It's the forward rate alone, in the high-pressure limit, so a small molecule at a reactor's pressure can be far slower, and a surface far faster. The rates aren't checked against measurements, and an error of 10 kJ/mol changes one 8-fold at 300 °C. The methods share their entropies, whose error can be tenfold too, and isn't in the spread.", "200 °C": {"log10_of_the_rate_per_s": {"ωB97M-V": 10.2, "PBE0-D3(BJ)": 10.8, "r²SCAN-D4": 9.6, "ωB97M(2)": 9.2, "CCSD(T)": 8.1}, "spread_across_methods_in_powers_of_ten": 2.8, "in_ωB97M-V": {"set_by": "the products' parting", "ΔH_kJ_per_mol": 90, "log10_of_the_prefactor_of_exp(−ΔH/RT)_per_s": 20.1}}, "300 °C": {"log10_of_the_rate_per_s": {"ωB97M-V": 12.0, "PBE0-D3(BJ)": 12.5, "r²SCAN-D4": 11.5, "ωB97M(2)": 11.2, "CCSD(T)": 10.2}, "spread_across_methods_in_powers_of_ten": 2.3, "in_ωB97M-V": {"set_by": "the products' parting", "ΔH_kJ_per_mol": 89, "log10_of_the_prefactor_of_exp(−ΔH/RT)_per_s": 20.1}}, "400 °C": {"log10_of_the_rate_per_s": {"ωB97M-V": 13.1, "PBE0-D3(BJ)": 13.1, "r²SCAN-D4": 12.9, "ωB97M(2)": 12.5, "CCSD(T)": 11.7}, "spread_across_methods_in_powers_of_ten": 1.4, "at the cap that kT/h sets": ["ωB97M-V", "PBE0-D3(BJ)"]}}, "species": [{"species": "[V(OH)4]2", "name": "tetrahydroxovanadium dimer", "formula": "H8O8V2", "spin": "triplet", "⟨S²⟩_in_ωB97M-V": 2.012, "spins_tried": ["singlet", "triplet"], "electronic_energies_of_other_low_spins_over_this_one_kJ_per_mol": {"broken-symmetry singlet (a mixture of spins, with ⟨S²⟩ = 1.01 in ωB97M-V)": {"ωB97M-V": 0.2, "PBE0-D3(BJ)": 0.1, "r²SCAN-D4": 0.3, "ωB97M(2)": 0.1}}, "starts_relaxed": {"by the learned potential": 86, "by DFT, until clearly higher": 8}, "in_PBE0-D3(BJ)": {"bonds_to_the_centre": [{"ligand": "OH", "count": 2, "distances_Å": {"V–O": 1.798}, "bond_order": 0.95, "relaxed_force_constant_N_per_m": 344, "ligand's_intrinsic_charge_e": -0.4}, {"ligand": "OH", "count": 2, "binds": "bridging", "distances_Å": {"V–O": [1.931, 2.013]}, "sum_of_those_bonds'_orders": 0.94, "ligand's_intrinsic_charge_e": -0.41}, {"ligand": "OH", "count": 2, "distances_Å": {"V–O": 1.75}, "bond_order": 1.04, "relaxed_force_constant_N_per_m": 394, "ligand's_intrinsic_charge_e": -0.33}, {"ligand": "OH", "count": 2, "distances_Å": {"V–O": 1.816}, "bond_order": 0.89, "relaxed_force_constant_N_per_m": 320, "ligand's_intrinsic_charge_e": -0.43}], "angles_degrees": {"O–V–O": [74, 84, 89, 91, 101, 105, 113, 114, 130, 153]}, "distance_between_the_centres_Å": 3.147, "bond_order_between_the_centres": 0.0, "centre's_charge_e": {"intrinsic": 1.58, "Bader": 2.23}, "centre's_intrinsic_spin_population": 1.05, "dipole_moment_D": 0.49, "highest_filled_level_eV": -7.25, "orbital_gap_eV": 4.77, "zero_point_energy_kJ_per_mol": 297.5, "entropy_at_298_K_J_per_mol_K": 514, "strongest_harmonic_infrared_bands_[cm⁻¹,km/mol]": [[508, 288], [691, 289], [765, 473], [843, 338], [3907, 402]], "atoms_Å": "V 0.000 0.000 0.000; O 0.873 0.529 1.480; H 0.565 1.394 1.767; O 1.585 -1.216 -0.250; H 2.188 -1.217 0.496; O -1.277 -1.153 0.319; H -1.963 -1.002 0.972; O -0.821 1.619 -0.054; H -1.313 1.834 -0.850; V 2.228 -0.882 -2.040; O 2.831 0.635 -2.791; H 3.792 0.675 -2.757; O 0.502 0.138 -1.859; H 0.512 0.989 -2.303; O 1.787 -2.110 -3.206; H 2.375 -2.397 -3.907; O 3.932 -1.278 -1.550; H 4.052 -2.007 -0.938"}}, {"species": "V(OH)4", "name": "tetrahydroxovanadium", "formula": "H4O4V", "spin": "doublet", "⟨S²⟩_in_ωB97M-V": 0.756, "starts_relaxed": {"by the learned potential": 32, "by DFT, until clearly higher": 3}, "in_PBE0-D3(BJ)": {"bonds_to_the_centre": [{"ligand": "OH", "count": 2, "distances_Å": {"V–O": 1.78}, "bond_order": 0.97, "relaxed_force_constant_N_per_m": 396, "ligand's_intrinsic_charge_e": -0.4}, {"ligand": "OH", "count": 2, "distances_Å": {"V–O": 1.768}, "bond_order": 0.98, "relaxed_force_constant_N_per_m": 404, "ligand's_intrinsic_charge_e": -0.38}], "angles_degrees": {"O–V–O": [102, 110, 111, 112]}, "centre's_charge_e": {"intrinsic": 1.57, "Bader": 2.2}, "centre's_intrinsic_spin_population": 1.02, "dipole_moment_D": 2.14, "highest_filled_level_eV": -6.89, "orbital_gap_eV": 4.7, "zero_point_energy_kJ_per_mol": 142.4, "entropy_at_298_K_J_per_mol_K": 359, "strongest_harmonic_infrared_bands_[cm⁻¹,km/mol]": [[408, 215], [657, 210], [760, 227], [808, 202], [3882, 252]], "atoms_Å": "V 0.000 0.000 0.000; O -0.601 1.287 1.072; H -1.517 1.211 1.355; O -1.429 -1.056 -0.171; H -1.363 -1.846 -0.713; O 0.461 0.657 -1.575; H -0.160 1.157 -2.110; O 1.320 -0.893 0.765; H 1.209 -1.313 1.622"}}], "notes_on_the_results": {"doubts": ["In ωB97M-V the broken-symmetry singlet (a mixture of spins, with ⟨S²⟩ = 1.01 in ωB97M-V) of [V(OH)4]2 is only 0 kJ/mol higher, which is too little to be sure of its spin."], "remarks": ["The dimer is bridged by 2 OH."]}, "run_times": ["search over shapes, conformers and spins, with the learned potential OrbMol-v2, 2 runs (9 to 18 atoms): 67 to 394 s each on 4 vCPUs (AMD EPYC).", "PBE0-D3(BJ) relaxations and vibrations, in the DFT code (18 atoms): 5,687 s on 16 vCPUs (AMD EPYC).", "single points in four functionals, with PBE0's charges and bond orders, in the DFT code, 2 runs (18 atoms): 419 to 675 s each on 8 vCPUs (AMD EPYC, Intel Xeon).", "PBE0-D3(BJ) relaxations and vibrations, in the DFT code (9 atoms): 534 s on 4 vCPUs (AMD EPYC).", "single points in four functionals, with PBE0's charges and bond orders, in the DFT code (9 atoms): 93 s on 4 vCPUs (AMD EPYC).", "CCSD(T) in a triple-zeta basis, and MP2 in a quadruple-zeta one, in the DFT code (18 atoms): 113 s on one H200.", "CCSD(T) in a triple-zeta basis, and MP2 in a quadruple-zeta one, in the DFT code (9 atoms): 378 s on 8 vCPUs (AMD EPYC)."]}